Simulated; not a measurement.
{"formula": "Ba2Ca2Sb2O", "space_group": "I4/mmm", "property": "orbital make-up of the electronic states", "method": {"name": "r²SCAN+rVV10, with Löwdin's projections of the states", "program": "our DFT code", "known_error": "In our tests on 61 crystals, our DFT code and VASP agreed within 0.05 eV on a centre and 1 point on a share nine times in ten, but another choice of orbitals often changes a share by 10 to 60% of itself, and typically moves a centre by 0.1 eV, or by 0.3 for an early metal's d and 0.7 for a metal's p."}, "notes": ["Our DFT code projects the states on free atoms' orbitals, made orthogonal by Löwdin's method, and our own script averages over energy, so counts and shares are approximate.", "A shell's centre is the mean energy of the middle 80% of its filled states, over all its element's atoms, and its marks are the means around their 10% and 90% points. Its count includes its share of the bonds, so a formally empty shell has one too.", "What a shell has below the lowest energy that is counted, as in the 2s bands of N, O and F, is left out, so its count can be short.", "Energies are from the valence-band top, and states are counted down to −12 eV, or −17 for Ba 5p and Sb 5s. A shell may have gaps between its marks, so its centre is a mean and needn't be a level. Weight in a distant band can pull a mark far out, and the centre too.", "The shares of the highest filled and the lowest empty state are means over any states that are degenerate with them. Those within 0.3 eV can differ, since a flatter band nearby can outweigh that state.", "The rest of the states lies in shells that aren't named, such as most elements' outer s, or in no orbital, as between the atoms. Most metals' empty p shells aren't projected on, so their neighbours' counts and shares take in part of that weight.", "The empty d shells of Ba and Ca are projected on for the shares, and not for the counts.", "The d shells of Ba and Ca are wide enough to take in part of the neighbours' states, so their weight in the filled states can be too high.", "These states are calculated without spin–orbit coupling, which would split Ba 5p and Sb 5p.", "The remaining notes are on the crystal's structure and ground state.", "Without spin–orbit coupling, a narrow gap in r²SCAN+rVV10 of a compound of Sb, Te, Hg or Tl can be too wide as well as too narrow.", "With spin–orbit coupling a gap in r²SCAN+rVV10 is usually too narrow, so it needn't be nearer the real one than the gap without."], "values": {"filled_shells": {"Ba 5p": {"electrons_per_atom": 6.0, "centre_eV": -13.29, "lower_mark_eV": -13.5, "upper_mark_eV": -13.1}, "Sb 5s": {"electrons_per_atom": 1.8, "centre_eV": -8.09, "lower_mark_eV": -8.4, "upper_mark_eV": -7.8}, "Sb 5p": {"electrons_per_atom": 4.9, "centre_eV": -1.22, "lower_mark_eV": -2.0, "upper_mark_eV": -0.6}, "O 2p": {"electrons_per_atom": 5.4, "centre_eV": -3.19, "lower_mark_eV": -3.7, "upper_mark_eV": -2.5}}, "shares_within_0.3_eV_of_the_valence_band_top_percent": {"Sb 5p": 81, "Ba 5d": 8, "O 2p": 4, "Ca 3d": 2, "the rest": 4}, "shares_within_0.3_eV_of_the_conduction_band_bottom_percent": {"Ba 5d": 77, "Ca 3d": 10, "Sb 5p": 7, "the rest": 5}, "shares_of_the_highest_filled_state_percent": {"Sb 5p": 92, "O 2p": 3, "the rest": 4}, "shares_of_the_lowest_empty_state_percent": {"Ba 5d": 82, "Ca 3d": 13, "the rest": 6}}, "structure": {"cell": {"a": 4.881, "c": 17.634}, "sites": [["Ba", "4e", 0, 0, 0.1651], ["Ca", "4c", 0, 0.5, 0], ["Sb", "4e", 0, 0, 0.3732], ["O", "2a", 0, 0, 0]], "relaxed_in": "r²SCAN+rVV10", "starting_structure": "a calculated one, made by putting other elements into a structure from the Materials Project or the Crystallography Open Database and relaxing it with the learned potential PET-OMat"}, "ground_state": {"method": "r²SCAN+rVV10", "program": "our DFT code", "energy_above_hull_meV_per_atom": 0, "magnetic_order": "none"}, "notes_on_the_results": {"notes": ["The highest energy at which Ba 5p holds most of the states is −13.08 eV, and the next band begins 4.40 eV above that."]}, "run_times": {"this_property": ["Our DFT code, r²SCAN+rVV10 single point with density of states, 2 runs (7 atoms, 6×6×6 k-mesh, 12×12×12 k-mesh for the density of states): 17 to 18 s each on 16 vCPUs (AMD EPYC).", "Of these, the runs added for the analysis of the shells (methods run: r²SCAN+rVV10) used 4.8 vCPU-minutes.", "Of these, the runs added for the analysis of the band edges (methods run: r²SCAN+rVV10) used 4.5 vCPU-minutes.", "A calculation may also rest on runs that weren't added for it."]}}